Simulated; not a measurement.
{"formula": "LaY7O12", "space_group": "C2/c", "property": "phonon spectrum", "method": {"name": "harmonic phonons by finite displacements in r²SCAN", "program": "The DFT code for the forces and phonopy 4.13 for the interpolation, with our own scripts for the force constants and sums", "known_error": "In our tests of r²SCAN on insulators without moments, the highest optical frequency at Γ, without any longitudinal shift, was typically 1.3% from the measured one (91 crystals) and the entropy at 298 K 1.2% (62), with nine in ten within about 6 and 4%, but one soft polar mode was 30% too low."}, "notes": ["The force constants are from frozen waves at 6 distinct wavevectors, on a superlattice that is at least 18 Å across.", "The LO–TO splitting is from Born charges and ε∞ found by perturbation theory with r²SCAN.", "The optical frequencies at Γ are without the shift of the longitudinal modes.", "The sums over the modes are given whether or not the crystal survives to each temperature, and leave out anharmonicity and thermal expansion.", "An instability between the calculated wavevectors could be missed, as could a weak one to a uniform strain.", "The Debye temperature is that of a Debye spectrum with the same mean frequency, and can lie far from the usual one, which rests on the sound waves.", "The dispersion's lines are in the reciprocal axes of the conventional cell, and run from Γ up to the wave that doubles the primitive cell. A point with * is interpolated, which is least sure for the lowest branches, and can make a real mode imaginary. At ζ = 0 the longitudinal modes have their shift for that direction. Only the lowest and the highest modes are listed, and … stands for the rest.", "Wavevectors q are in the reciprocal axes of the conventional cell.", "The remaining notes are on the crystal's structure and ground state.", "The gap in r²SCAN is typically 20 to 30% too narrow, by our tests."], "structure": {"cell": {"a": 15.083, "b": 10.706, "c": 10.697, "beta": 134.75}, "sites": [["La", "4a", 0, 0, 0], ["Y", "4b", 0, 0.5, 0], ["Y", "4e", 0, 0.2235, 0.25], ["Y", "4e", 0, 0.7151, 0.25], ["Y", "8f", 0.2194, 0.2513, 0.721], ["Y", "8f", 0.2463, 0.4982, 0.5269], ["O", "8f", 0.0967, 0.3718, 0.4577], ["O", "8f", 0.1067, 0.1333, 0.7555], ["O", "8f", 0.1278, 0.3584, 0.0296], ["O", "8f", 0.1333, 0.1453, 0.2381], ["O", "8f", 0.1407, 0.404, 0.7699], ["O", "8f", 0.1463, 0.107, 0.5146]], "relaxed_in": "r²SCAN", "starting_structure": "an ordered model of a disordered alloy, made by putting other elements into a structure from the Materials Project or the Crystallography Open Database and relaxing it with the learned potential PET-OMat"}, "values": {"has_imaginary_modes": false, "highest_frequency_cm-1": 614, "optical_frequencies_at_gamma_cm-1": [73, 84, 109, 110, 116, 125, 126, 126, 127, 130, 132, 134, 135, 142, 148, 152, 155, 158, 159, 171, 171, 176, 179, 180, 181, 185, 185, 186, 194, 194, 214, 220, 221, 222, 223, 224, 224, 227, 233, 234, 235, 236, 270, 274, 275, 283, 283, 284, 285, 290, 290, 293, 296, 296, 303, 303, 304, 306, 310, 312, 312, 315, 317, 332, 332, 334, 334, 337, 338, 340, 340, 349, 354, 357, 360, 360, 364, 366, 371, 372, 378, 381, 386, 389, 390, 394, 395, 395, 409, 422, 423, 426, 426, 429, 441, 448, 449, 451, 457, 468, 468, 472, 496, 521, 527, 532, 547, 548, 549, 551, 560, 561, 576, 577, 577, 587, 588], "highest_longitudinal_frequency_at_gamma_cm-1": 614, "frequencies_at_zone_boundary_cm-1": {"q = (1/2, 1/2, 0)": [59, 68, 73, 82, 84, 92, 104, 105, 118, 120, 124, 127, 129, 131, 135, 140, 140, 147, 149, 151, 152, 155, 161, 161, 165, 170, 170, 174, 182, 184, 190, 193, 204, 208, 210, 220, 222, 225, 234, 239, 239, 248, 250, 253, 256, 257, 261, 265, 267, 270, 273, 276, 282, 285, 289, 292, 293, 302, 304, 306, 310, 315, 316, 319, 321, 327, 329, 330, 332, 339, 340, 343, 347, 350, 356, 357, 361, 366, 367, 369, 370, 372, 377, 378, 384, 388, 389, 389, 392, 392, 400, 404, 427, 428, 433, 440, 440, 444, 451, 456, 459, 464, 464, 472, 510, 514, 524, 529, 540, 541, 546, 556, 562, 564, 566, 574, 582, 590, 599, 603], "q = (0, 0, 1/2)": [60, 60, 82, 82, 94, 94, 98, 98, 117, 117, 126, 126, 128, 128, 138, 138, 144, 144, 150, 150, 153, 153, 161, 161, 167, 167, 170, 170, 185, 185, 191, 191, 207, 207, 214, 214, 223, 223, 238, 238, 245, 245, 254, 254, 256, 256, 259, 259, 266, 266, 274, 274, 285, 285, 296, 296, 297, 297, 306, 306, 308, 308, 319, 319, 325, 325, 329, 329, 337, 337, 342, 342, 347, 347, 361, 361, 365, 365, 368, 368, 370, 370, 372, 372, 385, 385, 391, 391, 394, 394, 401, 401, 427, 427, 437, 437, 442, 442, 451, 451, 463, 463, 468, 468, 509, 509, 525, 525, 543, 543, 553, 553, 563, 563, 568, 568, 585, 585, 600, 600], "q = (1/2, 1/2, 1/2)": [61, 64, 75, 81, 85, 94, 98, 110, 116, 118, 121, 126, 129, 133, 135, 139, 145, 147, 150, 151, 153, 155, 158, 161, 167, 169, 171, 173, 181, 184, 189, 191, 205, 208, 213, 216, 223, 225, 236, 239, 242, 243, 252, 253, 255, 258, 263, 265, 267, 269, 270, 279, 281, 283, 288, 291, 297, 301, 307, 308, 310, 314, 317, 318, 322, 322, 329, 329, 338, 339, 340, 342, 348, 354, 354, 355, 362, 364, 365, 368, 370, 371, 376, 377, 385, 387, 387, 389, 391, 398, 401, 402, 424, 429, 435, 439, 440, 445, 452, 454, 459, 464, 468, 468, 511, 514, 525, 530, 537, 541, 552, 554, 557, 567, 568, 570, 583, 590, 597, 605], "q = (1, 0, 1/2)": [66, 66, 73, 73, 85, 85, 110, 110, 117, 117, 121, 121, 134, 134, 135, 135, 146, 146, 150, 150, 156, 156, 159, 159, 170, 170, 171, 171, 181, 181, 191, 191, 206, 206, 214, 214, 225, 225, 236, 236, 238, 238, 252, 252, 260, 260, 267, 267, 271, 271, 275, 275, 283, 283, 289, 289, 293, 293, 306, 306, 312, 312, 319, 319, 322, 322, 325, 325, 340, 340, 343, 343, 353, 353, 358, 358, 360, 360, 363, 363, 373, 373, 378, 378, 383, 383, 389, 389, 394, 394, 401, 401, 427, 427, 435, 435, 444, 444, 454, 454, 463, 463, 466, 466, 516, 516, 531, 531, 535, 535, 548, 548, 562, 562, 570, 570, 590, 590, 600, 600], "q = (1, 0, 0)": [69, 74, 92, 96, 96, 100, 103, 106, 110, 113, 117, 119, 120, 120, 121, 132, 132, 135, 138, 138, 155, 156, 160, 173, 182, 184, 185, 185, 189, 191, 194, 194, 197, 211, 212, 212, 219, 226, 226, 231, 243, 245, 245, 247, 253, 255, 257, 263, 264, 265, 270, 272, 276, 277, 295, 296, 297, 297, 299, 300, 304, 310, 312, 318, 318, 319, 323, 325, 338, 339, 341, 349, 349, 349, 361, 362, 363, 363, 364, 369, 371, 376, 376, 382, 382, 383, 392, 392, 395, 403, 405, 408, 424, 430, 431, 432, 443, 447, 453, 457, 461, 464, 465, 471, 506, 510, 514, 537, 538, 548, 550, 552, 554, 558, 577, 579, 582, 602, 603, 604]}, "dispersion_cm-1": {"(ζ, 0, 0)": {"ζ = 0": [0, 0, 0, 73, 85, 109, 111, 116, 125, 126, 127, 127, 130, 132, 134, 135, 142, "…", 577, 577, 587, 588, 613], "ζ = 1/2*": [55, 55, 75, 81, 99, 103, 103, 108, 113, 118, 119, 123, 128, 130, 132, "…", 577, 580, 594, 596, 607], "ζ = 1": [69, 74, 92, 96, 96, 100, 103, 106, 110, 113, 117, 119, 120, 120, 121, 132, "…", 579, 582, 602, 603, 604]}, "(0, ζ, 0)": {"ζ = 0": [0, 0, 0, 74, 84, 109, 111, 116, 125, 126, 127, 127, 130, 132, 134, 135, 142, "…", 576, 577, 587, 588, 614], "ζ = 1/2*": [54, 57, 72, 84, 99, 102, 108, 108, 110, 116, 120, 122, 128, 130, 132, "…", 578, 579, 593, 596, 609], "ζ = 1": [69, 74, 92, 96, 96, 100, 103, 106, 110, 113, 117, 119, 120, 120, 121, 132, "…", 579, 582, 602, 603, 604]}, "(0, 0, ζ)": {"ζ = 0": [0, 0, 0, 73, 84, 109, 111, 116, 125, 126, 127, 127, 130, 132, 134, 135, 142, "…", 577, 577, 587, 588, 611], "ζ = 1/4*": [35, 41, 71, 71, 86, 104, 109, 111, 115, 118, 123, 125, 131, 134, 139, "…", 573, 585, 586, 592, 608], "ζ = 1/2": [60, 60, 82, 82, 94, 94, 98, 98, 117, 117, 127, 127, 128, 128, 138, 138, 144, 144, 150, 150, 153, 153, 161, 161, 167, 167, 170, 170, 185, 185, "…", 553, 553, 563, 563, 568, 568, 585, 585, 600, 600]}}, "density_of_states": {"bin_width_cm-1": 40, "percent_of_modes": [0, 3, 6, 10, 8, 7, 10, 10, 10, 12, 5, 7, 2, 6, 5, 1]}, "mean_frequency_cm-1": 311, "mean_frequency_by_element_cm-1": {"La": 143, "Y": 197, "O": 391}, "debye_temperature_of_the_mean_frequency_K": 596, "widest_gap_cm-1": 24, "branch_groups": [{"branches": 104, "range_cm-1": [0, 472], "kinetic_energy_percent": {"O": 55, "Y": 40}}, {"branches": 16, "range_cm-1": [496, 614], "kinetic_energy_percent": {"O": 95}}], "zero_point_energy_meV_per_atom": 57.8, "vibrational_free_energy_meV_per_atom": {"50 K": 58, "100 K": 56, "200 K": 47, "298 K": 30, "600 K": -61, "1000 K": -239}, "vibrational_entropy_J_per_K_mol_atoms": {"50 K": 1.1, "100 K": 4.6, "200 K": 13.2, "298 K": 20.6, "600 K": 36.2, "1000 K": 48.5}, "isochoric_heat_capacity_J_per_K_mol_atoms": {"50 K": 2.6, "100 K": 8.3, "200 K": 16.6, "298 K": 20.3, "600 K": 23.6, "1000 K": 24.5}, "isochoric_specific_heat_at_298_K_J_per_g_K": 0.427, "mean_on_site_force_constant_N_per_m": {"La": 223, "Y": 243, "O": 156}, "rms_displacement_along_one_axis_at_298_K_Å": {"La": 0.074, "Y": 0.064, "O": 0.077}, "rms_displacement_along_one_axis_at_0_K_Å": {"La": 0.033, "Y": 0.034, "O": 0.055}, "rms_displacement_by_axis_at_298_K_Å": {"La": {"a": 0.083, "b": 0.074, "c": 0.075}, "Y": {"a": 0.063, "b": 0.064, "c": 0.063}, "O": {"a": 0.077, "b": 0.077, "c": 0.077}}}, "ground_state": {"method": "r²SCAN", "program": "dft", "energy_above_hull_meV_per_atom": 13, "magnetic_order": "none"}, "notes_on_the_results": {"notes": ["The zone's boundary is listed only where a wave doubles the cell. The softest mode there has 52% of its kinetic energy on La, 36% on Y and 12% on O. La moves furthest."]}, "run_times": {"this_property": ["r²SCAN single point, 287 runs: from 15 s (40 atoms, 32 k-points) to 58 s (80 atoms, 16 k-points) on 16 vCPUs (AMD EPYC), summing to 3.2 h.", "r²SCAN DFPT permittivity and Born charges with their ground state (40 atoms, 24 k-points, further k-points of its own for the field's response): 39 s on 16 vCPUs (AMD EPYC).", "phonopy, phonon spectrum and thermal properties from given force constants (40 atoms): 34 s on 4 vCPUs (Intel Xeon).", "phonopy, phonon density of states from given force constants (40 atoms): 5 s on 4 vCPUs (AMD EPYC).", "phonopy, phonon dispersion from given force constants (40 atoms): 2 s on 4 vCPUs (AMD EPYC).", "Together these used 51 vCPU-hours."]}}